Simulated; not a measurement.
{"formula": "YSc3Au2", "space_group": "Pmc2_1", "property": "optical response and colour of a metal", "method": {"name": "r²SCAN", "program": "dft", "known_error": "In our tests on 21 metals, its reflectance near 633 nm missed the measured one by 4 percentage points in the median, but by 19 to 28 in copper, TiN and AuAl₂, and in an earlier test by 38 in VN."}, "notes": ["The spectrum is that of independent particles, without local fields or spin–orbit coupling. The free electrons' damping isn't calculated, but taken as 0.1 eV. The transitions between bands are smeared by 0.1 eV, and their lifetimes, which would smooth peaks and dips, are left out.", "A reflectance is a flat surface's at normal incidence, and the colour is that of its mirror reflection in daylight. They and ε are means over polarisations. The film is free-standing and has that mean ε, and the sunlight is AM1.5G. The sphere is far smaller than the wavelength, and a value for a range is a mean over photon energy.", "r²SCAN puts the filled d bands of Au too high, so any transitions from them begin too low, in a true metal by some tenths of an eV.", "The lowest plasmon is taken as the first energy at which ε₁ rises through zero with an ε₂ under 2, or under 5 if that zero is sharp. The strongest peak of energy loss can lie far higher. Over 8 eV ε₁ often grazes zero, so the plasmon can be many eV wide, and another zero could have counted. Its energy hasn't been tested against measurement."], "structure": {"cell": {"a": 4.71, "b": 8.415, "c": 6.825}, "sites": [["Y", "2a", 0, 0.0701, 0], ["Sc", "2a", 0, 0.3338, 0.3684], ["Sc", "2b", 0.5, 0.1794, 0.6642], ["Sc", "2b", 0.5, 0.4316, 0.0353], ["Au", "2a", 0, 0.3538, 0.7632], ["Au", "2b", 0.5, 0.1542, 0.267]], "relaxed_in": "r²SCAN", "starting_structure": "a calculated one from the Alexandria database"}, "values": {"unscreened_plasma_energy_of_free_electrons_eV": 2.0, "least_unscreened_plasma_energy_over_polarisations_eV": 1.52, "polarisation_of_plasmon_and_onset": "along a", "lowest_plasmon_eV": 12.54, "interband_onset_eV": null, "reflectance_percent": {"450 nm": 46, "550 nm": 44, "633 nm": 53, "650 nm": 53}, "permittivity_at_633_nm": {"ε1": -2.0, "ε2": 16}, "interband_ε2": {"0.5 eV": 38, "0.75 eV": 26, "1 eV": 26, "1.25 eV": 25, "1.5 eV": 24, "2 eV": 15, "3 eV": 11, "5 eV": 5.1}, "plasmonic_quality_−ε1/ε2_at_633_nm": 0.13, "colour_CIELAB": {"L*": 74, "a*": 5, "b*": 1, "C*": 5}, "sunlight_absorbed_by_an_opaque_piece_percent": 49, "daylight_through_a_10_nm_film_percent": 33, "width_of_hyperbolic_range_eV": 0.0, "absorption_of_a_small_sphere_in_water_um2_per_um3": {"400 to 700 nm": 19, "700 to 1350 nm": 5.5}, "mean_interband_ε2_from_800_to_2500_nm": 26}, "ground_state": {"method": "r²SCAN", "program": "dft", "energy_above_hull_meV_per_atom": 12, "magnetic_order": "none"}, "notes_on_the_results": {"notes": ["The free electrons' plasma energy is 2.00 eV (2.5 along a, 1.5 along b and 1.9 along c). The plasmon is given for light polarised along a, where the crystal conducts best. That polarisation's ε₁ first rises through zero at 0.83 eV, but with an ε₂ of 19 that is too damped to count as a plasmon. The lowest zero that is sharp, or has little loss, is the plasmon at 12.54 eV.", "Up to 8 eV, the mean ε₂ of the transitions between bands has a local peak of 9.0 at 6.3 eV. For light polarised along a, the ε₂ of the transitions between bands is already over 1 at 0.3 eV, the lowest energy that is looked at, so no onset is given. A clear window, in which it stays under 1 just above the plasmon, is looked for only where the plasmon lies under 5 eV.", "At 633 nm, by axis, ε is 1.3 + 14i along a, −3.6 + 17i along b and −3.8 + 19i along c. Depending on the polarisation, it reflects 46% along a, 55% along b and 57% along c, a contrast of 11 points.", "The absorption of a small sphere of it in water has no strong, clear peak between 0.5 and 5 eV, but rises to 60 μm² per μm³ by 5 eV. The sphere's plasmon needs ε₁ near −3.5 and a small ε₂.", "From 1.64 eV to 3.00 eV, ε₁ is negative for one polarisation and positive for another, and that is the widest of several such stretches. But to count as hyperbolic it has to be larger in size than ε₂ in both, and no such range is 0.05 eV wide. Within that stretch it comes nearest at 2.09 eV, where ε is 2.1 + 11i along a, −2.5 + 13i along b and −2.2 + 15i along c."]}, "run_times": {"this_property": ["r²SCAN single point with independent-particle optics (12 atoms, 224 k-points, 112-point k-mesh for the optics, 200 bands, k·p interpolation between the k-points): 2.6 min on 4 vCPUs (AMD EPYC)."]}}